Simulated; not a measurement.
{"formula": "In8Te12S3", "space_group": "C2/c", "property": "infrared spectrum", "method": {"name": "r²SCAN+rVV10, from the harmonic vibrations at Γ and the Born charges, with the response to a field in r²SCAN", "program": "dft", "known_error": "In our tests of r²SCAN on 200 measured infrared and Raman lines of 41 crystals, half of the frequencies were within 1.6% and nine in ten within 7%, soft ones worst, but no intensity was compared with a measurement."}, "notes": ["By symmetry, the optical modes are 34Ag + 35Bg, seen in Raman spectra alone; and 33Au + 33Bu, seen in infrared spectra alone.", "Only a few kinds of bond are examined in naming a mode's motion, so it may also stretch others.", "The lines are at their harmonic, transverse frequencies, and a negative one is imaginary. Stability away from Γ wasn't calculated. Intensities are areas, averaged over directions and for a mole of the formula as it's written. A relative one has the largest as 100, and is null where symmetry forbids the line. Brackets give the direction of the field that is absorbed. Only the main shares of the kinetic energy are given.", "The values leave out spin–orbit coupling.", "The remaining notes are on the crystal's structure and ground state.", "The gap in r²SCAN+rVV10 is typically 20 to 30% too narrow, by our tests."], "caution": "Some of these results are doubtful; see the notes after them.", "structure": {"cell": {"a": 14.423, "b": 14.45, "c": 14.266, "beta": 91.04}, "sites": [["In", "8f", 0.099, 0.1409, 0.3449], ["In", "8f", 0.1352, 0.4075, 0.4133], ["In", "8f", 0.1405, 0.3799, 0.1063], ["In", "8f", 0.1703, 0.0995, 0.0945], ["Te", "8f", 0.0007, 0.1009, 0.9883], ["Te", "8f", 0.0043, 0.3427, 0.9742], ["Te", "8f", 0.1008, 0.4885, 0.7489], ["Te", "8f", 0.1493, 0.0163, 0.7478], ["Te", "8f", 0.2263, 0.2489, 0.8471], ["Te", "8f", 0.2433, 0.2474, 0.6034], ["S", "4e", 0, 0.2477, 0.25], ["S", "8f", 0.2402, 0.4987, 0.0172]], "relaxed_in": "r²SCAN+rVV10", "starting_structure": "a calculated one from the Open Quantum Materials Database"}, "values": {"infrared_active_lines": 66, "strongest_line_cm-1": 284, "its_intensity_km_per_mol": 674, "total_intensity_km_per_mol": 5507, "highest_polar_longitudinal_frequency_cm-1": 307, "lines": [{"frequency_cm-1": -10, "symmetry": "Bg", "relative_intensity": null, "raman_active": true, "kinetic_energy": "Te 80%, In 19%"}, {"frequency_cm-1": -2, "symmetry": "Bu (⊥ b)", "relative_intensity": 36, "raman_active": false, "kinetic_energy": "Te 82%, In 18%"}, {"frequency_cm-1": 26, "symmetry": "Bu (⊥ b)", "relative_intensity": 16, "raman_active": false, "kinetic_energy": "Te 53%, In 42%"}, {"frequency_cm-1": 27, "symmetry": "Au (∥ b)", "relative_intensity": 0, "raman_active": false, "kinetic_energy": "Te 58%, In 40%"}, {"frequency_cm-1": 35, "symmetry": "Ag", "relative_intensity": null, "raman_active": true, "kinetic_energy": "Te 53%, In 45%"}, {"frequency_cm-1": 36, "symmetry": "Bu (⊥ b)", "relative_intensity": 21, "raman_active": false, "kinetic_energy": "Te 75%, In 24%"}, {"frequency_cm-1": 36, "symmetry": "Au (∥ b)", "relative_intensity": 10, "raman_active": false, "kinetic_energy": "Te 81%, In 18%"}, {"frequency_cm-1": 36, "symmetry": "Bg", "relative_intensity": null, "raman_active": true, "kinetic_energy": "Te 47%, In 46%"}, {"frequency_cm-1": 39, "symmetry": "Ag", "relative_intensity": null, "raman_active": true, "kinetic_energy": "In 70%, Te 24%"}, {"frequency_cm-1": 39, "symmetry": "Bu (⊥ b)", "relative_intensity": 7, "raman_active": false, "kinetic_energy": "Te 71%, In 27%"}, {"frequency_cm-1": 40, "symmetry": "Au (∥ b)", "relative_intensity": 11, "raman_active": false, "kinetic_energy": "Te 89%"}, {"frequency_cm-1": 42, "symmetry": "Bg", "relative_intensity": null, "raman_active": true, "kinetic_energy": "Te 48%, In 47%"}, {"frequency_cm-1": 43, "symmetry": "Bu (⊥ b)", "relative_intensity": 0, "raman_active": false, "kinetic_energy": "Te 67%, In 31%"}, {"frequency_cm-1": 43, "symmetry": "Au (∥ b)", "relative_intensity": 2, "raman_active": false, "kinetic_energy": "Te 69%, In 30%"}, {"frequency_cm-1": 45, "symmetry": "Bg", "relative_intensity": null, "raman_active": true, "kinetic_energy": "Te 63%, In 37%"}, {"frequency_cm-1": 46, "symmetry": "Bu (⊥ b)", "relative_intensity": 6, "raman_active": false, "kinetic_energy": "Te 75%, In 23%"}, {"frequency_cm-1": 47, "symmetry": "Ag", "relative_intensity": null, "raman_active": true, "kinetic_energy": "Te 51%, In 47%"}, {"frequency_cm-1": 47, "symmetry": "Bg", "relative_intensity": null, "raman_active": true, "kinetic_energy": "Te 57%, In 41%"}, {"frequency_cm-1": 48, "symmetry": "Au (∥ b)", "relative_intensity": 2, "raman_active": false, "kinetic_energy": "Te 79%, In 20%"}, {"frequency_cm-1": 48, "symmetry": "Bu (⊥ b)", "relative_intensity": 3, "raman_active": false, "kinetic_energy": "Te 68%, In 31%"}, {"frequency_cm-1": 48, "symmetry": "Bu (⊥ b)", "relative_intensity": 12, "raman_active": false, "kinetic_energy": "Te 63%, In 34%"}, {"frequency_cm-1": 49, "symmetry": "Au (∥ b)", "relative_intensity": 0, "raman_active": false, "kinetic_energy": "Te 66%, In 34%"}, {"frequency_cm-1": 49, "symmetry": "Au (∥ b)", "relative_intensity": 0, "raman_active": false, "kinetic_energy": "Te 62%, In 37%"}, {"frequency_cm-1": 50, "symmetry": "Ag", "relative_intensity": null, "raman_active": true, "kinetic_energy": "In 55%, Te 42%"}, {"frequency_cm-1": 52, "symmetry": "Bg", "relative_intensity": null, "raman_active": true, "kinetic_energy": "In 52%, Te 46%"}, {"frequency_cm-1": 54, "symmetry": "Bg", "relative_intensity": null, "raman_active": true, "kinetic_energy": "In 66%, Te 27%"}, {"frequency_cm-1": 54, "symmetry": "Bu (⊥ b)", "relative_intensity": 5, "raman_active": false, "kinetic_energy": "Te 57%, In 39%"}, {"frequency_cm-1": 54, "symmetry": "Au (∥ b)", "relative_intensity": 5, "raman_active": false, "kinetic_energy": "Te 55%, In 44%"}, {"frequency_cm-1": 55, "symmetry": "Ag", "relative_intensity": null, "raman_active": true, "kinetic_energy": "Te 61%, In 38%"}, {"frequency_cm-1": 55, "symmetry": "Bu (⊥ b)", "relative_intensity": 1, "raman_active": false, "kinetic_energy": "Te 72%, In 28%"}, {"frequency_cm-1": 57, "symmetry": "Bu (⊥ b)", "relative_intensity": 4, "raman_active": false, "kinetic_energy": "Te 49%, In 43%"}, {"frequency_cm-1": 57, "symmetry": "Bg", "relative_intensity": null, "raman_active": true, "kinetic_energy": "In 51%, Te 45%"}, {"frequency_cm-1": 58, "symmetry": "Ag", "relative_intensity": null, "raman_active": true, "kinetic_energy": "Te 60%, In 39%"}, {"frequency_cm-1": 59, "symmetry": "Au (∥ b)", "relative_intensity": 5, "raman_active": false, "kinetic_energy": "Te 61%, In 38%"}, {"frequency_cm-1": 59, "symmetry": "Ag", "relative_intensity": null, "raman_active": true, "kinetic_energy": "Te 60%, In 40%"}, {"frequency_cm-1": 60, "symmetry": "Au (∥ b)", "relative_intensity": 2, "raman_active": false, "kinetic_energy": "Te 69%, In 30%"}, {"frequency_cm-1": 61, "symmetry": "Bg", "relative_intensity": null, "raman_active": true, "kinetic_energy": "Te 63%, In 36%"}, {"frequency_cm-1": 62, "symmetry": "Ag", "relative_intensity": null, "raman_active": true, "kinetic_energy": "Te 65%, In 33%"}, {"frequency_cm-1": 62, "symmetry": "Bg", "relative_intensity": null, "raman_active": true, "kinetic_energy": "Te 59%, In 36%"}, {"frequency_cm-1": 64, "symmetry": "Bu (⊥ b)", "relative_intensity": 0, "raman_active": false, "kinetic_energy": "Te 71%, In 28%"}, {"frequency_cm-1": 64, "symmetry": "Au (∥ b)", "relative_intensity": 1, "raman_active": false, "kinetic_energy": "In 53%, Te 40%"}, {"frequency_cm-1": 64, "symmetry": "Ag", "relative_intensity": null, "raman_active": true, "kinetic_energy": "In 58%, Te 33%"}, {"frequency_cm-1": 65, "symmetry": "Au (∥ b)", "relative_intensity": 5, "raman_active": false, "kinetic_energy": "Te 69%, In 30%"}, {"frequency_cm-1": 65, "symmetry": "Bg", "relative_intensity": null, "raman_active": true, "kinetic_energy": "Te 71%, In 28%"}, {"frequency_cm-1": 66, "symmetry": "Bu (⊥ b)", "relative_intensity": 2, "raman_active": false, "kinetic_energy": "Te 62%, In 37%"}, {"frequency_cm-1": 67, "symmetry": "Au (∥ b)", "relative_intensity": 7, "raman_active": false, "kinetic_energy": "In 48%, Te 47%"}, {"frequency_cm-1": 68, "symmetry": "Bg", "relative_intensity": null, "raman_active": true, "kinetic_energy": "Te 49%, In 48%"}, {"frequency_cm-1": 68, "symmetry": "Ag", "relative_intensity": null, "raman_active": true, "kinetic_energy": "Te 56%, In 44%"}, {"frequency_cm-1": 70, "symmetry": "Au (∥ b)", "relative_intensity": 0, "raman_active": false, "kinetic_energy": "Te 61%, In 36%"}, {"frequency_cm-1": 71, "symmetry": "Ag", "relative_intensity": null, "raman_active": true, "kinetic_energy": "Te 81%, In 18%"}, {"frequency_cm-1": 71, "symmetry": "Ag", "relative_intensity": null, "raman_active": true, "kinetic_energy": "Te 65%, In 35%"}, {"frequency_cm-1": 72, "symmetry": "Bg", "relative_intensity": null, "raman_active": true, "kinetic_energy": "Te 71%, In 27%"}, {"frequency_cm-1": 73, "symmetry": "Bu (⊥ b)", "relative_intensity": 1, "raman_active": false, "kinetic_energy": "Te 63%, In 35%"}, {"frequency_cm-1": 75, "symmetry": "Ag", "relative_intensity": null, "raman_active": true, "kinetic_energy": "Te 78%, In 20%"}, {"frequency_cm-1": 76, "symmetry": "Bu (⊥ b)", "relative_intensity": 3, "raman_active": false, "kinetic_energy": "In 58%, Te 36%"}, {"frequency_cm-1": 77, "symmetry": "Bg", "relative_intensity": null, "raman_active": true, "kinetic_energy": "Te 71%, In 29%"}, {"frequency_cm-1": 79, "symmetry": "Bg", "relative_intensity": null, "raman_active": true, "kinetic_energy": "Te 56%, In 40%"}, {"frequency_cm-1": 80, "symmetry": "Au (∥ b)", "relative_intensity": 0, "raman_active": false, "kinetic_energy": "In 49%, Te 45%"}, {"frequency_cm-1": 87, "symmetry": "Ag", "relative_intensity": null, "raman_active": true, "kinetic_energy": "In 57%, Te 37%"}, {"frequency_cm-1": 92, "symmetry": "Bg", "relative_intensity": null, "raman_active": true, "kinetic_energy": "In 52%, Te 25%, S 23%"}, {"frequency_cm-1": 95, "symmetry": "Bu (⊥ b)", "relative_intensity": 0, "raman_active": false, "kinetic_energy": "In 58%, Te 26%, S 16%"}, {"frequency_cm-1": 95, "symmetry": "Au (∥ b)", "relative_intensity": 2, "raman_active": false, "kinetic_energy": "In 61%, Te 24%"}, {"frequency_cm-1": 101, "symmetry": "Ag", "relative_intensity": null, "raman_active": true, "kinetic_energy": "In 51%, Te 36%"}, {"frequency_cm-1": 114, "symmetry": "Bu (⊥ b)", "relative_intensity": 4, "raman_active": false, "kinetic_energy": "S 60%, Te 24%, In 16%"}, {"frequency_cm-1": 114, "symmetry": "Bg", "relative_intensity": null, "raman_active": true, "kinetic_energy": "Te 49%, S 37%"}, {"frequency_cm-1": 115, "symmetry": "Au (∥ b)", "relative_intensity": 2, "raman_active": false, "kinetic_energy": "Te 91%"}, {"frequency_cm-1": 117, "symmetry": "Ag", "relative_intensity": null, "raman_active": true, "kinetic_energy": "Te 98%"}, {"frequency_cm-1": 118, "symmetry": "Bg", "relative_intensity": null, "raman_active": true, "kinetic_energy": "Te 96%"}, {"frequency_cm-1": 119, "symmetry": "Ag", "relative_intensity": null, "raman_active": true, "kinetic_energy": "Te 92%"}, {"frequency_cm-1": 122, "symmetry": "Ag", "relative_intensity": null, "raman_active": true, "kinetic_energy": "Te 92%"}, {"frequency_cm-1": 122, "symmetry": "Bu (⊥ b)", "relative_intensity": 2, "raman_active": false, "kinetic_energy": "Te 80%, In 18%"}, {"frequency_cm-1": 124, "symmetry": "Bu (⊥ b)", "relative_intensity": 9, "raman_active": false, "kinetic_energy": "Te 77%"}, {"frequency_cm-1": 124, "symmetry": "Bg", "relative_intensity": null, "raman_active": true, "kinetic_energy": "Te 74%, S 20%"}, {"frequency_cm-1": 125, "symmetry": "Au (∥ b)", "relative_intensity": 4, "raman_active": false, "kinetic_energy": "Te 78%, In 21%"}, {"frequency_cm-1": 128, "symmetry": "Bu (⊥ b)", "relative_intensity": 8, "raman_active": false, "kinetic_energy": "Te 81%"}, {"frequency_cm-1": 128, "symmetry": "Au (∥ b)", "relative_intensity": 6, "raman_active": false, "kinetic_energy": "Te 91%"}, {"frequency_cm-1": 128, "symmetry": "Bg", "relative_intensity": null, "raman_active": true, "kinetic_energy": "Te 80%, S 15%"}, {"frequency_cm-1": 129, "symmetry": "Ag", "relative_intensity": null, "raman_active": true, "kinetic_energy": "Te 97%"}, {"frequency_cm-1": 130, "symmetry": "Bu (⊥ b)", "relative_intensity": 6, "raman_active": false, "kinetic_energy": "Te 73%, In 22%"}, {"frequency_cm-1": 131, "symmetry": "Bg", "relative_intensity": null, "raman_active": true, "kinetic_energy": "Te 80%"}, {"frequency_cm-1": 132, "symmetry": "Bg", "relative_intensity": null, "raman_active": true, "kinetic_energy": "Te 84%"}, {"frequency_cm-1": 132, "symmetry": "Au (∥ b)", "relative_intensity": 4, "raman_active": false, "kinetic_energy": "Te 70%, In 26%"}, {"frequency_cm-1": 134, "symmetry": "Ag", "relative_intensity": null, "raman_active": true, "kinetic_energy": "Te 92%"}, {"frequency_cm-1": 135, "symmetry": "Bg", "relative_intensity": null, "raman_active": true, "kinetic_energy": "Te 87%"}, {"frequency_cm-1": 137, "symmetry": "Au (∥ b)", "relative_intensity": 0, "raman_active": false, "kinetic_energy": "Te 78%, In 19%"}, {"frequency_cm-1": 138, "symmetry": "Ag", "relative_intensity": null, "raman_active": true, "kinetic_energy": "Te 78%, In 17%"}, {"frequency_cm-1": 140, "symmetry": "Ag", "relative_intensity": null, "raman_active": true, "kinetic_energy": "Te 76%, In 20%"}, {"frequency_cm-1": 145, "symmetry": "Bu (⊥ b)", "relative_intensity": 2, "raman_active": false, "kinetic_energy": "Te 50%, In 48%"}, {"frequency_cm-1": 146, "symmetry": "Au (∥ b)", "relative_intensity": 8, "raman_active": false, "kinetic_energy": "Te 52%, In 48%"}, {"frequency_cm-1": 153, "symmetry": "Bg", "relative_intensity": null, "raman_active": true, "kinetic_energy": "Te 57%, In 43%"}, {"frequency_cm-1": 154, "symmetry": "Ag", "relative_intensity": null, "raman_active": true, "kinetic_energy": "Te 58%, In 41%"}, {"frequency_cm-1": 156, "symmetry": "Au (∥ b)", "relative_intensity": 0, "raman_active": false, "kinetic_energy": "In 50%, Te 49%"}, {"frequency_cm-1": 157, "symmetry": "Bu (⊥ b)", "relative_intensity": 30, "raman_active": false, "kinetic_energy": "In 54%, Te 46%"}, {"frequency_cm-1": 162, "symmetry": "Ag", "relative_intensity": null, "raman_active": true, "kinetic_energy": "Te 50%, In 49%"}, {"frequency_cm-1": 162, "symmetry": "Au (∥ b)", "relative_intensity": 0, "raman_active": false, "kinetic_energy": "In 53%, Te 46%"}, {"frequency_cm-1": 164, "symmetry": "Bu (⊥ b)", "relative_intensity": 32, "raman_active": false, "kinetic_energy": "In 54%, Te 45%"}, {"frequency_cm-1": 167, "symmetry": "Bg", "relative_intensity": null, "raman_active": true, "kinetic_energy": "Te 50%, In 49%"}, {"frequency_cm-1": 168, "symmetry": "Bg", "relative_intensity": null, "raman_active": true, "kinetic_energy": "Te 50%, In 48%"}, {"frequency_cm-1": 169, "symmetry": "Ag", "relative_intensity": null, "raman_active": true, "kinetic_energy": "In 53%, Te 47%"}, {"frequency_cm-1": 170, "symmetry": "Bu (⊥ b)", "relative_intensity": 14, "raman_active": false, "kinetic_energy": "In 53%, Te 46%"}, {"frequency_cm-1": 171, "symmetry": "Au (∥ b)", "relative_intensity": 19, "raman_active": false, "kinetic_energy": "In 52%, Te 47%"}, {"frequency_cm-1": 172, "symmetry": "Ag", "relative_intensity": null, "raman_active": true, "kinetic_energy": "Te 50%, In 48%"}, {"frequency_cm-1": 174, "symmetry": "Bu (⊥ b)", "relative_intensity": 23, "raman_active": false, "kinetic_energy": "In 55%, Te 43%"}, {"frequency_cm-1": 176, "symmetry": "Bg", "relative_intensity": null, "raman_active": true, "kinetic_energy": "In 56%, Te 44%"}, {"frequency_cm-1": 179, "symmetry": "Au (∥ b)", "relative_intensity": 10, "raman_active": false, "kinetic_energy": "In 59%, Te 40%"}, {"frequency_cm-1": 179, "symmetry": "Bg", "relative_intensity": null, "raman_active": true, "kinetic_energy": "In 52%, Te 47%"}, {"frequency_cm-1": 181, "symmetry": "Au (∥ b)", "relative_intensity": 22, "raman_active": false, "kinetic_energy": "In 54%, Te 45%"}, {"frequency_cm-1": 181, "symmetry": "Ag", "relative_intensity": null, "raman_active": true, "kinetic_energy": "In 53%, Te 47%"}, {"frequency_cm-1": 181, "symmetry": "Bu (⊥ b)", "relative_intensity": 15, "raman_active": false, "kinetic_energy": "In 57%, Te 43%"}, {"frequency_cm-1": 184, "symmetry": "Ag", "relative_intensity": null, "raman_active": true, "kinetic_energy": "In 55%, Te 44%"}, {"frequency_cm-1": 185, "symmetry": "Bg", "relative_intensity": null, "raman_active": true, "kinetic_energy": "In 57%, Te 43%"}, {"frequency_cm-1": 185, "symmetry": "Bu (⊥ b)", "relative_intensity": 2, "raman_active": false, "kinetic_energy": "In 57%, Te 43%"}, {"frequency_cm-1": 185, "symmetry": "Bg", "relative_intensity": null, "raman_active": true, "kinetic_energy": "In 56%, Te 42%"}, {"frequency_cm-1": 186, "symmetry": "Au (∥ b)", "relative_intensity": 4, "raman_active": false, "kinetic_energy": "In 60%, Te 40%"}, {"frequency_cm-1": 190, "symmetry": "Ag", "relative_intensity": null, "raman_active": true, "kinetic_energy": "In 61%, Te 39%"}, {"frequency_cm-1": 193, "symmetry": "Bu (⊥ b)", "relative_intensity": 36, "raman_active": false, "kinetic_energy": "In 62%, Te 37%"}, {"frequency_cm-1": 194, "symmetry": "Au (∥ b)", "relative_intensity": 0, "raman_active": false, "kinetic_energy": "In 63%, Te 36%"}, {"frequency_cm-1": 197, "symmetry": "Ag", "relative_intensity": null, "raman_active": true, "kinetic_energy": "In 64%, Te 36%"}, {"frequency_cm-1": 197, "symmetry": "Bg", "relative_intensity": null, "raman_active": true, "kinetic_energy": "In 64%, Te 36%"}, {"frequency_cm-1": 225, "symmetry": "Au (∥ b)", "relative_intensity": 37, "raman_active": false, "kinetic_energy": "S 78%, In 20%", "motion": "stretches In–S"}, {"frequency_cm-1": 225, "symmetry": "Bu (⊥ b)", "relative_intensity": 28, "raman_active": false, "kinetic_energy": "S 78%, In 21%", "motion": "stretches In–S"}, {"frequency_cm-1": 229, "symmetry": "Ag", "relative_intensity": null, "raman_active": true, "kinetic_energy": "S 77%, In 22%", "motion": "stretches In–S"}, {"frequency_cm-1": 230, "symmetry": "Bg", "relative_intensity": null, "raman_active": true, "kinetic_energy": "S 75%, In 23%", "motion": "stretches In–S"}, {"frequency_cm-1": 272, "symmetry": "Au (∥ b)", "relative_intensity": 40, "raman_active": false, "kinetic_energy": "S 79%, In 20%", "motion": "stretches In–S"}, {"frequency_cm-1": 273, "symmetry": "Ag", "relative_intensity": null, "raman_active": true, "kinetic_energy": "S 79%, In 21%", "motion": "stretches In–S"}, {"frequency_cm-1": 284, "symmetry": "Bu (⊥ b)", "relative_intensity": 100, "raman_active": false, "kinetic_energy": "S 87%", "motion": "stretches In–S"}, {"frequency_cm-1": 284, "symmetry": "Ag", "relative_intensity": null, "raman_active": true, "kinetic_energy": "S 87%", "motion": "stretches In–S"}, {"frequency_cm-1": 284, "symmetry": "Bg", "relative_intensity": null, "raman_active": true, "kinetic_energy": "S 88%", "motion": "stretches In–S"}, {"frequency_cm-1": 290, "symmetry": "Au (∥ b)", "relative_intensity": 0, "raman_active": false, "kinetic_energy": "S 86%", "motion": "stretches In–S"}, {"frequency_cm-1": 297, "symmetry": "Bu (⊥ b)", "relative_intensity": 92, "raman_active": false, "kinetic_energy": "S 88%", "motion": "stretches In–S"}, {"frequency_cm-1": 299, "symmetry": "Bg", "relative_intensity": null, "raman_active": true, "kinetic_energy": "S 87%", "motion": "stretches In–S"}, {"frequency_cm-1": 301, "symmetry": "Au (∥ b)", "relative_intensity": 65, "raman_active": false, "kinetic_energy": "S 88%", "motion": "stretches In–S"}, {"frequency_cm-1": 302, "symmetry": "Bu (⊥ b)", "relative_intensity": 17, "raman_active": false, "kinetic_energy": "S 88%", "motion": "stretches In–S"}, {"frequency_cm-1": 304, "symmetry": "Bg", "relative_intensity": null, "raman_active": true, "kinetic_energy": "S 88%", "motion": "stretches In–S"}, {"frequency_cm-1": 305, "symmetry": "Ag", "relative_intensity": null, "raman_active": true, "kinetic_energy": "S 88%", "motion": "stretches In–S"}]}, "ground_state": {"method": "r²SCAN+rVV10", "program": "dft", "energy_above_hull_meV_per_atom": 0, "magnetic_order": "none"}, "notes_on_the_results": {"notes": ["The second strongest line, at 297 cm⁻¹, is 92% as strong as the strongest, so a small error could make them change places.", "The Born charges, as means over directions and each element's atoms, are 2.94 for In, −1.26 for Te and −2.80 for S. A line's dipole needn't follow from the mean Born charges, since their principal values run from 2.04 to 3.56 for In, from −4.06 to 2.19 for Te and from −3.48 to −2.00 for S.", "The lowest vibration at Γ, at 10i cm⁻¹, is too near zero to tell whether the crystal would distort."]}, "run_times": {"this_property": ["r²SCAN+rVV10 finite-difference Γ-point phonons with their ground state (46 atoms, 18 k-points): 32 min on 16 vCPUs (AMD EPYC).", "r²SCAN DFPT permittivity and Born charges with their ground state (46 atoms, 18 k-points, 144-point k-mesh for the field's response in a reduced basis): 34 min on 32 vCPUs (AMD EPYC).", "Together these used 27 vCPU-hours."]}}